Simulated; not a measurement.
{"formula": "Na3GdMn3O3(AsO4)3", "space_group": "P6_3/m", "property": "a calculation that gave no result", "of": {"calculation": "magnetocrystalline anisotropy", "settings": {"functional": "r2SCAN", "self-consistent": true}}, "method": {"name": "magnetocrystalline anisotropy, for the crystal as relaxed in r²SCAN+U (U = 1.7 eV on Mn)", "program": "dft"}, "notes": ["The remaining notes are on the crystal's structure and ground state.", "In our tests on oxides, the gap in r²SCAN with a U missed measured ones by 0.5 eV on average, and was about as often too wide as too narrow.", "r²SCAN+U can choose the wrong magnetic order, or give one to a crystal that really has none."], "structure": {"cell": {"a": 11.101, "c": 5.994}, "sites": [["Na", "6h", 0.1031, 0.2635, 0.25], ["Gd", "2c", "1/3", "2/3", 0.25], ["Mn", "6g", 0.5, 0, 0], ["As", "6h", 0.3999, 0.2134, 0.25], ["O", "6h", 0.0876, 0.614, 0.25], ["O", "6h", 0.23, 0.1536, 0.25], ["O", "6h", 0.416, 0.0698, 0.25], ["O", "12i", 0.1764, 0.4847, 0.5196]], "relaxed_in": "r²SCAN+U (U = 1.7 eV on Mn)", "starting_structure": "a measured one from the Crystallography Open Database"}, "ground_state": {"method": "r²SCAN+U", "program": "dft", "energy_above_hull_meV_per_atom": 0, "magnetic_order": "ferromagnetic"}, "notes_on_the_results": {"notes": ["The anisotropy is not settled, since the spins' response to spin–orbit coupling comes out unstable. An unstable response may be the method's fault, or the calculated collinear order may be no minimum."]}, "run_times": {"this_calculation": ["r²SCAN single point with force-theorem magnetic anisotropy, stopped by an error, 3 runs (50 atoms, 16 k-points, spin-polarised): 2.1 to 9.3 min each on 16 vCPUs (AMD EPYC), summing to 14 min."]}}